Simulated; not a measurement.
{"formula": "Ni12Ga3Al", "space_group": "P4/mmm", "property": "relaxed structure and formation energy", "method": {"name": "r²SCAN", "program": "dft", "known_error": "On magnetic metals in our tests, it missed measured formation enthalpies by 0.08 eV per atom and volumes by 2% on average. Its competing phases and elements may have used any of our builds. Put on one zero, their energies agreed within 0.13 meV per atom in nine of ten, but about one magnetic run in fifty ended in another state."}, "notes": ["A learned potential took the relaxation's first steps, and DFT finished it. No distortion of lower symmetry was looked for, except any that an order of spins or orbitals brings, so the crystal may be unstable against one.", "The hull is built from a list of measured and predicted phases of these elements, in the same method. Most of those were relaxed by a learned potential and then loosely by DFT, which in a few left the potential's cell as it was.", "In our tests the cohesive energies of 22 transition metals missed by 0.4 eV per atom on average, and a compound carries its elements' errors in proportion.", "The states at the Fermi level are averaged over about 0.1 eV.", "A label such as Ni1 counts that element's sites, in the structure's order.", "The formation energy is relative to ferromagnetic fcc Ni, α-Ga and fcc Al.", "Our list of phases has no other structure of this formula, so none was compared.", "r²SCAN can give a metal moments that are too large, or that the real one lacks, and can choose the wrong order."], "structure": {"cell": {"a": 3.535, "c": 14.145}, "sites": [["Ni", "1a", 0, 0, 0], ["Ni", "1b", 0, 0, 0.5], ["Ni", "2g", 0, 0, 0.2504], ["Ni", "4i", 0, 0.5, 0.1252], ["Ni", "4i", 0, 0.5, 0.3757], ["Ga", "1c", 0.5, 0.5, 0], ["Ga", "2h", 0.5, 0.5, 0.2502], ["Al", "1d", 0.5, 0.5, 0.5]], "relaxed_in": "r²SCAN", "before_relaxation": {"source": "a calculated one from the Alexandria database", "space_group": "P4/mmm", "cell": {"a": 3.577, "c": 14.32}, "sites": [["Ni", "1a", 0, 0, 0], ["Ni", "1b", 0, 0, 0.5], ["Ni", "2g", 0, 0, 0.2505], ["Ni", "4i", 0, 0.5, 0.1253], ["Ni", "4i", 0, 0.5, 0.3759], ["Ga", "1c", 0.5, 0.5, 0], ["Ga", "2h", 0.5, 0.5, 0.2503], ["Al", "1d", 0.5, 0.5, 0.5]]}}, "values": {"formation_energy_eV_per_atom": -0.315, "energy_above_hull_meV_per_atom": 0, "cohesive_energy_eV_per_atom": 4.56, "band_gap_eV": 0.0, "states_at_fermi_level_per_eV_per_atom": 0.52, "unenhanced_sommerfeld_coefficient_mJ_per_K2_per_mol_of_atoms": 1.22, "density_g_per_cm3": 8.83, "volume_Å3_per_atom": 11.05, "magnetic_order": "ferromagnetic", "kind_of_order_is_decided_in_this_method": true, "net_moment_μB_per_formula_unit": 3.78, "dimensions_of_bonding": 3, "is_polar": false, "nearest_neighbours_Å": {"Ni–Al": 2.49, "Ni–Ni": 2.49, "Ni–Ga": 2.5}, "neighbours": {"Ni1, Ni3 and Ni4": "4 Ga at 2.50 Å and 8 Ni at 2.50 Å [cuboctahedron]", "Ni2": "8 Ni at 2.49 Å and 4 Al at 2.50 Å [cuboctahedron]", "Ni5": "8 Ni (2 at 2.49 and 6 at 2.50 Å), 2 Al at 2.49 Å and 2 Ga at 2.50 Å [cuboctahedron]", "Ga1 and Ga2": "12 Ni at 2.50 Å [cuboctahedron]", "Al": "12 Ni (8 at 2.49 and 4 at 2.50 Å) [cuboctahedron]"}, "shortest_distances_of_other_pairs_Å": {"Ga–Al": 3.53, "Ga–Ga": 3.54, "Al–Al": 3.54}, "lowest_mixture_of_other_formulas": [{"formula": "Ni3Ga", "space_group": "Pm-3m", "share_of_atoms": 0.5, "formation_energy_eV_per_atom": -0.278, "structure_is_from": "the Materials Project"}, {"formula": "Ni6GaAl", "space_group": "P4/mmm", "share_of_atoms": 0.5, "formation_energy_eV_per_atom": -0.352, "structure_is_from": "the Materials Project"}], "energy_above_that_mixture_meV_per_atom": 0}, "notes_on_the_results": {"notes": ["The relaxed crystal is itself among the listed phases, one from Alexandria."]}, "run_times": {"relaxation_and_ground_state": ["The learned potential PET-OMat, first guess at the structure, which DFT may not use (16 atoms): 7 s on 4 vCPUs (AMD EPYC).", "r²SCAN single point, 15 runs (16 atoms): from 16 s (256 k-points, light settings) to 62 s (256 k-points, spin-polarised, light settings) on 4 vCPUs (AMD EPYC), summing to 7.8 min.", "r²SCAN single point, 18 runs (spin-polarised): from 28 s to 82 s (both of those: 32 atoms, 128 k-points, light settings) on 16 vCPUs, summing to 13 min.", "r²SCAN relaxation, 2 runs (16 atoms, spin-polarised): 20 s (256 k-points, 5 steps) and 47 s (1,176 k-points, 4 steps) on 16 vCPUs (AMD EPYC).", "r²SCAN single point, 2 runs (16 atoms, 256 k-points, spin-polarised, light settings): 71 to 78 s each on 4 vCPUs (AMD EPYC).", "r²SCAN single point with band energies (16 atoms, 1,176 k-points, bands at 141 k-points, spin-polarised): 55 s on 16 vCPUs (AMD EPYC).", "Together these used 4.7 vCPU-hours."]}}